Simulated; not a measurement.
{"formula": "BaTaF7", "space_group": "Pa-3", "property": "orbital make-up of the electronic states", "method": {"name": "r²SCAN, with Löwdin's projections of the states", "program": "our DFT code", "known_error": "In our tests on 61 crystals, our DFT code and VASP agreed within 0.05 eV on a centre and 1 point on a share nine times in ten, but another choice of orbitals often changes a share by 10 to 60% of itself, and typically moves a centre by 0.1 eV, or by 0.3 for an early metal's d and 0.7 for a metal's p."}, "notes": ["Our DFT code projects the states on free atoms' orbitals, made orthogonal by Löwdin's method, and our own script averages over energy, so counts and shares are approximate.", "A shell's centre is the mean energy of the middle 80% of its filled states, over all its element's atoms, and its marks are the means around their 10% and 90% points. Its count includes its share of the bonds, so a formally empty shell has one too.", "What a shell has below the lowest energy that is counted, as in the 2s bands of N, O and F, is left out, so its count can be short.", "Energies are from the valence-band top, and states are counted down to −12 eV, or −17 for Ba 5p. A shell may have gaps between its marks, so its centre is a mean and needn't be a level. Weight in a distant band can pull a mark far out, and the centre too.", "The shares of the highest filled and the lowest empty state are means over any states that are degenerate with them. Those within 0.3 eV can differ, since a flatter band nearby can outweigh that state.", "The rest of the states lies in shells that aren't named, such as most elements' outer s, or in no orbital, as between the atoms. Most metals' empty p shells aren't projected on, so their neighbours' counts and shares take in part of that weight.", "The empty d shell of Ba is projected on for the shares, and not for the counts.", "The d shell of Ba is wide enough to take in part of the neighbours' states, so its weight in the filled states can be too high.", "These states are calculated without spin–orbit coupling, which would split Ba 5p and Ta 5d.", "The remaining notes are on the crystal's structure and ground state.", "The gap of a halide in r²SCAN is typically 25 to 35% too narrow, by our tests."], "caution": "The crystal's structure or ground state is in some doubt; see the notes after the results.", "structure": {"cell": {"a": 9.908}, "sites": [["Ba", "4a", 0, 0, 0], ["Ba", "4b", 0.5, 0.5, 0.5], ["Ta", "8c", 0.2234, 0.2234, 0.2234], ["F", "8c", 0.3358, 0.3358, 0.3358], ["F", "24d", 0.0529, 0.1178, 0.2561], ["F", "24d", 0.1008, 0.1348, 0.7747]], "relaxed_in": "r²SCAN", "starting_structure": "a calculated one from the Materials Project"}, "values": {"filled_shells": {"Ba 5p": {"electrons_per_atom": 6.0, "centre_eV": -8.23, "lower_mark_eV": -8.3, "upper_mark_eV": -7.0}, "Ta 5d": {"electrons_per_atom": 2.0, "centre_eV": -3.35, "lower_mark_eV": -3.7, "upper_mark_eV": -2.7}, "F 2p": {"electrons_per_atom": 5.6, "centre_eV": -1.6, "lower_mark_eV": -3.5, "upper_mark_eV": -0.2}}, "shares_within_0.3_eV_of_the_valence_band_top_percent": {"F 2p": 99}, "shares_within_0.3_eV_of_the_conduction_band_bottom_percent": {"Ta 5d": 74, "F 2p": 20, "Ba 5d": 2, "the rest": 5}, "shares_of_the_highest_filled_state_percent": {"F 2p": 99}, "shares_of_the_lowest_empty_state_percent": {"Ta 5d": 74, "F 2p": 18, "Ba 5d": 3, "the rest": 5}}, "ground_state": {"method": "r²SCAN", "program": "our DFT code", "energy_above_hull_meV_per_atom": 0, "magnetic_order": "none"}, "notes_on_the_results": {"notes": ["The highest energy at which Ba 5p holds most of the states is −8.06 eV, and the next band begins 4.20 eV above that.", "The remaining notes are on the crystal's structure and ground state.", "Learned potentials relaxed some other structures of this formula and put them higher, and DFT didn't calculate them, so one may still be lower."]}, "run_times": {"this_property": ["Our DFT code, r²SCAN single point with density of states, 2 runs (72 atoms, 3×3×3 k-mesh, 6×6×6 k-mesh for the density of states): 1.8 to 1.9 min each on 16 vCPUs (AMD EPYC).", "Of these, the runs added for the analysis of the shells (methods run: r²SCAN) used 31 vCPU-minutes.", "Of these, the runs added for the analysis of the band edges (methods run: r²SCAN) used 28 vCPU-minutes.", "A calculation may also rest on runs that weren't added for it."]}}